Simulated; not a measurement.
{"formula": "RbK2NpF6", "space_group": "P2_1/c", "property": "relaxed structure and formation energy", "method": {"name": "r²SCAN", "program": "dft", "known_error": "On compounds of Pa to Cm in our tests, with or without rVV10, it missed over 50 measured formation enthalpies by 0.07 to 0.08 eV per atom and 147 volumes by 2.2% on average."}, "notes": ["A learned potential took the relaxation's first steps, and DFT finished it. No distortion of lower symmetry was looked for, except any that an order of spins or orbitals brings, so the crystal may be unstable against one.", "The values with spin–orbit coupling rest on a further run, with no atom moved and the spins started along c. All the others leave it out. With Pa to Cm we haven't tested the coupling's effect on the formation energy against measurement, and it can differ much between functionals and between programs.", "The hull is built from a list of measured and predicted phases of these elements, in the same method. Most of those were relaxed by a learned potential and then loosely by DFT, which in a few left the potential's cell as it was.", "In our tests the cohesive energies of Th to Cm missed by up to 1 eV per atom.", "A label such as F1 counts that element's sites, in the structure's order.", "The formation energy is relative to bcc Rb, bcc K, α-Np and F₂ molecules.", "Our list of phases has no other structure of this formula, so none was compared.", "A partly filled 5f shell has several states in r²SCAN, and a calculation can end in one that is up to 0.1 eV per atom above the lowest, with another gap and another ranking of the magnetic orders.", "The moments on neptunium are the spins alone, without the orbital moment, which opposes the spin and is usually as large or larger. The real moments on neptunium, and their order, may be quite different, or they may vanish.", "Neptunium has no stable isotope, so this crystal is radioactive.", "With spin–orbit coupling a gap in r²SCAN is usually too narrow, so it needn't be nearer the real one than the gap without.", "r²SCAN can choose the wrong magnetic order, or give one to a crystal that really has none."], "caution": "Some of these results are doubtful; see the notes after them.", "structure": {"cell": {"a": 6.578, "b": 6.828, "c": 11.175, "beta": 124.19}, "sites": [["Rb", "2a", 0, 0, 0], ["K", "4e", 0.2144, 0.0419, 0.7236], ["Np", "2d", 0.5, 0, 0.5], ["F", "4e", 0.1663, 0.158, 0.4704], ["F", "4e", 0.226, 0.7386, 0.3944], ["F", "4e", 0.4162, 0.1068, 0.2798]], "relaxed_in": "r²SCAN", "before_relaxation": {"source": "a calculated one from the Alexandria database", "space_group": "P2_1/c", "cell": {"a": 6.595, "b": 6.892, "c": 11.392, "beta": 123.93}, "sites": [["Rb", "2a", 0, 0, 0], ["K", "4e", 0.2201, 0.0429, 0.7281], ["Np", "2d", 0.5, 0, 0.5], ["F", "4e", 0.1663, 0.1602, 0.4649], ["F", "4e", 0.2438, 0.7341, 0.4022], ["F", "4e", 0.4061, 0.0956, 0.281]]}}, "values": {"formation_energy_eV_per_atom": -3.39, "energy_above_hull_meV_per_atom": 66, "cohesive_energy_eV_per_atom": 4.6, "band_gap_eV": 1.05, "gap_is_direct": true, "least_direct_gap_eV": 1.05, "density_g_per_cm3": 4.12, "volume_Å3_per_atom": 20.76, "magnetic_order": "ferromagnetic", "kind_of_order_is_decided_in_this_method": false, "net_moment_μB_per_formula_unit": 4.0, "formation_energy_with_spin_orbit_eV_per_atom": -3.364, "band_gap_with_spin_orbit_eV": 0.72, "dimensions_of_bonding": 3, "is_polar": false, "nearest_neighbours_Å": {"Np–F": 2.3, "K–F": 2.6, "Rb–F": 2.68}, "neighbours": {"Rb": "6 F (2 at 2.68, 2 at 2.86 and 2 at 2.87 Å) [RbF₆ octahedron, angles 73 to 107°]", "K": "6 F at 2.60 to 2.84 Å", "Np": "6 F (2 at 2.30, 2 at 2.32 and 2 at 2.33 Å) [NpF₆ octahedron, angles 83 to 97°]", "F1": "1 Np at 2.30 Å, 2 K at 2.60 and 2.78 Å and 1 Rb at 2.68 Å", "F2": "1 Np at 2.33 Å, 2 K at 2.67 and 2.84 Å and 1 Rb at 2.87 Å", "F3": "1 Np at 2.32 Å, 2 K at 2.64 and 2.65 Å and 1 Rb at 2.86 Å"}, "shortest_distances_of_other_pairs_Å": {"Rb–K": 3.75, "K–Np": 3.89}, "lowest_mixture_of_other_formulas": [{"formula": "RbNpF4", "space_group": "Pnma", "share_of_atoms": 0.6, "formation_energy_eV_per_atom": -3.808, "structure_is_from": "Alexandria"}, {"formula": "KF", "space_group": "Fm-3m", "share_of_atoms": 0.4, "formation_energy_eV_per_atom": -2.929, "structure_is_from": "the Materials Project"}], "energy_above_that_mixture_meV_per_atom": 66}, "notes_on_the_results": {"notes": ["The lowest orders that were compared lie within 1 meV per magnetic atom of each other, so in this method the crystal would order only below about 10 K, if at all, unless other pairs of spins couple more strongly.", "The magnetic order is undecided, since the lowest states are too close to rank with confidence.", "The gap depends on the order: in r²SCAN and on the same k-points, another state, with opposed spins and no net moment, has a gap that is 0.05 eV wider.", "The band gap is direct, at Γ. Both edges of the gap belong to the majority spin. The valence bands are as high at the zone-boundary point k = (0.5, 0, 0), to within 0.01 eV. r²SCAN puts the filled 5f levels of neptunium too high and the empty ones too low, so the real gap may be much wider than r²SCAN's, as it was by 1.5 to 2 eV in our tests of three dioxides. Here k is in the reciprocal axes of the conventional cell."]}, "run_times": {"relaxation_and_ground_state": ["The learned potential PET-OMat, first guess at the structure, which DFT may not use (20 atoms): 8 s on 4 vCPUs (AMD EPYC).", "r²SCAN single point, 5 runs (20 atoms, spin-polarised): from 2.9 min (24 k-points) to 6.6 min (24 k-points, light settings) on 4 vCPUs (Intel Xeon), summing to 27 min.", "r²SCAN single point, 11 runs (spin-polarised): from 1.8 min (20 atoms, 18 k-points, light settings) to 27 min (40 atoms, 50 k-points) on 16 vCPUs, summing to 69 min.", "r²SCAN relaxation (20 atoms, 48 k-points, spin-polarised, 8 steps): 4.5 min on 16 vCPUs (AMD EPYC).", "r²SCAN single point with band energies, 3 runs (20 atoms, spin-polarised): from 2.9 min (18 k-points, bands at 15 k-points) to 8.5 min (100 k-points, bands at 35 k-points) on 16 vCPUs (Intel Xeon), summing to 17 min.", "r²SCAN+SOC single point with band energies, 2 runs (20 atoms, 18 k-points): 4.5 min (bands at 15 k-points) and 34 min (with a search for the band edges over many further k-points) on 16 vCPUs (Intel Xeon).", "Together these used 36 vCPU-hours."]}}